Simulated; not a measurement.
{"formula": "Na2Ca3Br6Cl2", "space_group": "R-3m", "property": "band gap", "method": {"name": "HSE06, without phonons or spin–orbit coupling, but for the values that name the coupling", "program": "dft"}, "notes": ["Coordinates of k are in the reciprocal axes of the conventional cell."], "values": {"band_gap_eV": 5.9, "gap_type": "indirect", "valence_top_at": "zone-boundary point k = (0, 0.5, 1)", "conduction_bottom_at": "Γ", "least_direct_gap_eV": 6.03, "least_direct_gap_at": "Γ", "band_gap_with_spin_orbit_eV": 5.8}, "structure": {"cell": {"a": 8.171, "c": 21.35}, "sites": [["Na", "6c", 0, 0, 0.3386], ["Ca", "9d", 0.5, 0, 0.5], ["Br", "18h", 0.1629, 0.8371, 0.2454], ["Cl", "6c", 0, 0, 0.1014]], "relaxed_in": "r²SCAN+rVV10", "starting_structure": "a calculated one, made by putting other elements into a structure from the Materials Project or the Crystallography Open Database and relaxing it with the learned potential PET-OMat"}, "ground_state": {"method": "r²SCAN+rVV10", "program": "dft", "energy_above_hull_meV_per_atom": 26, "band_gap_eV": 5.29, "magnetic_order": "none"}, "notes_on_the_results": {"notes": ["The gap with spin–orbit coupling is HSE06's, less the 0.10 eV that the coupling takes from the gap in r²SCAN on this structure."], "on_the_method": {"known_error": "In our tests on ten ionic halides to which it gave 4 to 6 eV, HSE06 was 1.1 to 2.6 eV narrower than the measured band gap."}}, "run_times": {"this_property": ["HSE06 single point with band energies (13 atoms, 16 k-points, bands at 4 k-points): 30 s on 16 vCPUs (Intel Xeon).", "r²SCAN single point, 2 runs (13 atoms): 11 s (3×3×3 k-mesh) and 21 s (100 k-points) on 4 vCPUs (Intel Xeon).", "r²SCAN single point with band energies, 2 runs (13 atoms, 3×3×3 k-mesh): 16 s (bands at 19 k-points) and 26 s (bands at 36 k-points) on 4 vCPUs (Intel Xeon).", "r²SCAN+SOC single point with band energies (13 atoms, 3×3×3 k-mesh, with a search for the band edges over many further k-points): 10 s on 16 vCPUs (AMD EPYC).", "Together these used 16 vCPU-minutes.", "Of these, the runs added for a study of the band edges with spin–orbit coupling (methods run: r²SCAN, r²SCAN+SOC) used 7.6 vCPU-minutes.", "A calculation may also rest on runs that weren't added for it."]}}